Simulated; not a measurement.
{"material": "amorphous Ti₅₅Ge₃₇Al₈ oxide", "family": "optical oxide films and glasses", "design": {"base": "Ti", "second": "Ge", "second_percent": 37, "third": "Al", "third_percent": 8, "fourth": null, "fourth_percent": 0}, "nominal_atomic_percent": {"Al": 2.7, "Ge": 12.5, "O": 66.22, "Ti": 18.58}, "method": "One cell of this glass, which learned potentials quenched from the melt and DFT then relaxed. One cell's values scatter about the glass's. Springs kept the hot anions from pairing. So fast a quench leaves more disorder than a real glass has, and the composition may really crystallise or unmix. VASP then calculated the cells in r²SCAN+rVV10 at one k-point, without spin. A cell counts as relaxed if no force is over 0.15 eV/Å. A learned potential proposes how the ions follow a strain or a field, and directions in which it slides are pinned. That can leave one cell's modulus a fifth too high. The moduli are Voigt's averages, an upper bound. Neighbours are counted within 1.32 times the cation's usual distance to its three nearest anions, and their means are over the cations. The mean bond length averages each kind of bond's median. The formation energy is from the elements' crystals and molecules, whose runs had their own cutoff and k-meshes, with no correction. The electrons' responses are plain r²SCAN's. The spectrum is of independent electrons on a finer mesh, with the empty bands raised by HSE06's shift. Tauc's line is fitted where α is 30,000 to 200,000 per cm, and no gap is given where it ends well below the cells' lowest transitions. The index is at 633 nm, from ε∞ in a finite field, with that spectrum's dispersion.", "check_against_measurements": {"summary": "Against measurements on dense films and bulk glasses of oxides and oxynitrides, this method's mean error, and its root-mean-square error in a change, were: density 1% low and 5% (45 cases); Young's modulus 18% low and 21% (29 cases); index 1% high and 3% (34 cases); dielectric constant κ 3% low and 37% (76 cases); Tauc gap 13% low and 23% (31 cases, and 1 with no value). Over amorphous materials of all sorts, they were 1% high and 2% for 50 bond lengths, and 1% high and 13% for 53 coordination numbers. No formation energy or thermal conductivity was compared.", "properties": {"density": {"bar": "met", "least_change_taken_as_resolved": "12%"}, "Young's modulus": {"bar": "missed, with an error in a change of 21% (23% among films), against a bar of 11% and 64% for predicting no change", "least_change_taken_as_resolved": "26%"}, "refractive index": {"bar": "missed, with an error in a change of 4.1% among films, against a bar of 3.5% and 19% for predicting no change", "least_change_taken_as_resolved": "7%"}, "dielectric constant κ": {"bar": "missed, with an error in a change of 37% (45% among films), against a bar of 15% and 90% for predicting no change", "least_change_taken_as_resolved": "57%"}, "Tauc gap": {"bar": "missed, with an error in a change of 23%, against a bar of 9% and 39% for predicting no change", "least_change_taken_as_resolved": "26%"}, "mean bond length": {"bar": "missed, with an error in a change of 2.7% among films, against a bar of 2% and 22% for predicting no change", "least_change_taken_as_resolved": "4%"}, "mean coordination number": {"bar": "missed, with an error in a change of 13% (15% among films), against a bar of 10% and 69% for predicting no change", "least_change_taken_as_resolved": "17%"}}}, "atoms_in_the_cell": {"Al": 2, "Ge": 13, "O": 67, "Ti": 19}, "density_g_per_cm3": 3.988, "youngs_modulus_gpa": 91.129, "mean_coordination": 4.971, "mean_bond_length_angstrom": 1.867, "formation_energy_ev_per_atom": -2.658, "static_dielectric_constant": 15.327, "refractive_index": 2.074, "tauc_gap_ev": 4.401, "bulk_modulus_gpa": 69.267, "shear_modulus_gpa": 35.577, "electronic_dielectric_constant": 4.111, "hse06_gap_between_levels_at_gamma_ev": 4.491, "failures": [], "structure_from_the_learned_potential": {"cubic_cell_side_angstrom": 10.834, "positions_angstrom": {"Al": [[2.633, 3.291, 2.17], [4.841, 6.05, 9.273]], "Ge": [[0.718, 3.898, 10.585], [6.172, 0.643, 10.483], [5.604, 4.392, 7.079], [1.555, 9.7, 1.93], [5.146, 4.234, 1.21], [4.082, 5.639, 3.534], [1.775, 1.366, 4.37], [6.089, 1.982, 5.854], [2.633, 5.365, 6.569], [7.859, 1.333, 3.745], [2.399, 8.286, 8.297], [9.383, 9.061, 0.963], [8.593, 6.015, 0.698]], "O": [[0.666, 2.754, 4.177], [9.404, 4.398, 6.743], [0.949, 10.796, 3.637], [7.049, 7.493, 3.98], [5.235, 8.349, 0.791], [9.863, 4.525, 4.145], [7.782, 9.1, 1.637], [2.142, 8.135, 4.477], [3.695, 5.495, 5.185], [1.846, 3.814, 6.755], [4.369, 7.245, 2.908], [10.131, 10.687, 5.847], [3.057, 1.905, 3.271], [7.212, 8.659, 6.73], [5.356, 4.59, 2.944], [6.463, 5.664, 6.256], [3.745, 10.492, 4.914], [0.999, 3.372, 1.553], [5.935, 4.626, 8.877], [8.091, 5.231, 10.066], [3.467, 7.369, 9.614], [1.506, 9.203, 9.499], [5.58, 2.015, 9.575], [6.862, 2.969, 7.242], [1.939, 8.037, 1.297], [5.538, 9.604, 3.281], [9.703, 4.906, 1.47], [4.553, 5.623, 0.215], [7.765, 1.474, 10.597], [6.508, 9.937, 9.675], [10.62, 9.222, 2.253], [1.709, 5.436, 0.111], [7.161, 6.461, 1.554], [2.187, 1.201, 6.063], [6.678, 3.67, 0.686], [2.962, 1.001, 8.286], [3.898, 3.057, 1.023], [7.941, 1.873, 5.448], [9.672, 10.449, 10.816], [8.958, 0.859, 8.061], [6.008, 7.427, 9.041], [8.77, 2.363, 2.705], [4.046, 5.303, 7.718], [8.69, 3.193, 8.866], [3.741, 9.271, 7.692], [9.456, 7.49, 0.179], [1.961, 6.863, 7.325], [1.765, 3.024, 9.432], [5.561, 0.619, 1.318], [8.649, 6.764, 8.0], [6.062, 1.451, 3.963], [8.517, 10.581, 3.65], [10.753, 4.99, 9.356], [4.768, 7.966, 5.507], [10.706, 2.383, 6.769], [10.215, 8.199, 4.877], [5.451, 0.602, 6.712], [3.878, 10.325, 10.253], [10.324, 2.545, 10.724], [0.993, 5.719, 5.499], [3.216, 9.954, 2.527], [1.511, 0.17, 0.749], [9.339, 9.199, 8.421], [4.854, 3.261, 5.884], [2.771, 5.127, 2.464], [0.5, 0.723, 8.767], [1.057, 9.046, 7.002]], "Ti": [[10.151, 3.589, 2.67], [3.883, 8.766, 4.164], [9.482, 1.207, 9.947], [10.112, 9.915, 4.24], [6.473, 7.379, 5.637], [4.705, 0.293, 2.849], [10.467, 10.257, 7.613], [0.913, 7.645, 5.648], [6.956, 3.264, 9.772], [8.852, 2.427, 7.145], [7.728, 8.238, 8.355], [2.818, 6.544, 0.81], [9.209, 5.105, 8.549], [1.567, 2.191, 7.829], [2.19, 0.016, 9.896], [0.045, 4.059, 5.629], [6.476, 8.018, 2.265], [4.974, 8.822, 10.001], [3.739, 0.047, 6.753]]}}, "structure_relaxed_by_dft": {"cubic_cell_side_angstrom": 10.745, "positions_angstrom": {"Al": [[2.621, 3.226, 2.192], [4.807, 5.955, 9.242]], "Ge": [[0.687, 3.871, 10.506], [5.871, 0.604, 10.282], [5.541, 4.357, 7.026], [1.521, 9.656, 1.941], [5.142, 4.168, 1.259], [4.058, 5.579, 3.549], [1.795, 1.269, 4.363], [6.02, 1.981, 5.739], [2.6, 5.333, 6.555], [7.787, 1.272, 3.649], [2.36, 8.231, 8.265], [9.261, 8.999, 0.92], [8.522, 5.96, 0.705]], "O": [[0.72, 2.695, 4.143], [9.314, 4.367, 6.642], [0.936, 10.652, 3.572], [7.014, 7.48, 3.937], [5.12, 8.287, 0.762], [9.763, 4.425, 4.078], [7.642, 9.052, 1.542], [2.089, 8.08, 4.435], [3.685, 5.557, 5.208], [1.833, 3.772, 6.711], [4.331, 7.177, 2.877], [10.098, 10.63, 5.724], [3.078, 1.832, 3.265], [7.171, 8.669, 6.693], [5.35, 4.534, 2.995], [6.378, 5.648, 6.193], [3.603, 10.419, 4.883], [1.008, 3.29, 1.543], [5.932, 4.581, 8.805], [8.054, 5.119, 10.005], [3.423, 7.266, 9.571], [1.666, 9.201, 9.568], [5.456, 2.099, 9.45], [6.814, 2.97, 7.074], [1.903, 7.978, 1.32], [5.484, 9.549, 3.277], [9.692, 4.891, 1.443], [4.532, 5.543, 0.259], [7.593, 1.391, 10.368], [6.466, 9.807, 9.507], [10.486, 9.117, 2.226], [1.67, 5.396, 0.149], [7.071, 6.392, 1.54], [2.13, 1.135, 6.077], [6.69, 3.602, 0.769], [2.997, 1.03, 8.225], [3.906, 2.974, 1.069], [7.902, 1.808, 5.345], [9.625, 10.395, 10.729], [8.896, 0.837, 7.95], [5.951, 7.348, 8.98], [8.745, 2.239, 2.592], [3.992, 5.238, 7.711], [8.598, 3.151, 8.742], [3.778, 9.175, 7.737], [9.355, 7.435, 0.122], [1.879, 6.791, 7.332], [1.772, 2.948, 9.423], [5.618, 0.64, 1.315], [8.535, 6.736, 7.96], [5.992, 1.478, 3.884], [8.375, 10.396, 3.617], [10.683, 4.933, 9.207], [4.745, 7.981, 5.488], [10.628, 2.358, 6.706], [10.078, 8.087, 4.904], [5.416, 0.581, 6.613], [4.082, 10.48, 10.167], [10.149, 2.576, 10.652], [0.995, 5.671, 5.439], [3.217, 9.867, 2.471], [1.549, 0.259, 0.776], [9.329, 9.117, 8.352], [4.742, 3.231, 5.833], [2.741, 5.04, 2.503], [0.535, 0.708, 8.718], [1.119, 9.015, 7.004]], "Ti": [[10.088, 3.509, 2.6], [3.856, 8.719, 4.113], [9.345, 1.213, 9.845], [9.985, 9.761, 4.172], [6.445, 7.369, 5.601], [4.662, 0.341, 2.766], [10.365, 10.238, 7.51], [0.899, 7.581, 5.628], [6.931, 3.222, 9.755], [8.768, 2.417, 7.023], [7.654, 8.252, 8.326], [2.798, 6.506, 0.823], [9.115, 5.076, 8.44], [1.56, 2.18, 7.773], [2.235, 0.134, 9.847], [0.059, 4.004, 5.546], [6.372, 7.963, 2.237], [4.907, 8.729, 9.859], [3.717, 0.02, 6.723]]}}, "run_times": ["melt and quench on the learned potential PET-MAD-S 1.6 (with VASP's single points, to correct its pressure), 6 runs (100 to 101 atoms): 8,178 to 10,283 s each on 4 vCPUs (AMD EPYC).", "r²SCAN+rVV10 relaxation in VASP, 6 runs (100 to 101 atoms): 961 to 3,777 s each on 16 vCPUs (AMD EPYC, Intel Xeon).", "r²SCAN response to a field in VASP, 4 runs (100 to 101 atoms): 1,094 to 3,863 s each on 16 vCPUs (AMD EPYC, Intel Xeon).", "r²SCAN+rVV10 force constants in VASP, 4 runs (100 to 101 atoms): 1,515 to 3,940 s each on 16 vCPUs (AMD EPYC).", "r²SCAN+rVV10 elastic constants in VASP, 6 runs (100 to 101 atoms): 1,860 to 4,907 s each on 16 vCPUs (AMD EPYC, Intel Xeon).", "HSE06 levels in VASP, 4 runs (100 to 101 atoms): 213 to 488 s each on 16 vCPUs (AMD EPYC, Intel Xeon).", "r²SCAN optical spectrum in VASP, 4 runs (100 to 101 atoms): 950 to 1,436 s each on 16 vCPUs (AMD EPYC)."]}